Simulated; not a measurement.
{"formula": "Fe4Ni5Zn", "space_group": "Pmmm", "property": "magnetocrystalline anisotropy and orbital moments", "method": {"name": "r²SCAN with spin–orbit coupling, in the projected form, by second variation, summed by tetrahedra", "program": "dft", "known_error": "On 20 ferromagnetic metals in our tests, given their measured structures and orders, it had the measured easy direction for 16 and the anisotropy constant within a factor of two for 10, but another order can reverse its sign. r²SCAN has no unique form for spins that can tilt. On 60 random magnets with small cells, in the DFT code but with smearing, older PAW data and coarser k-meshes, the spin–orbit part in its multicollinear form, which we trust less, differed from the projected form's by a median of 21%, and had the other sign for 6. In the projected form, second variation came within 10% of self-consistent runs for 56 of the 58 of those that had both."}, "notes": ["These values belong to the calculated collinear order, which may well not be the real one, and another order would have others.", "The anisotropy is for 0 K, and includes the dipolar energy. We haven't tested the orbital moments against measurements.", "An element's sites are numbered as they come in the structure.", "The remaining notes are on the crystal's structure and ground state.", "r²SCAN puts the magnetic metals Cr, Fe and Co too low in energy beside many of their compounds, so one that has been made can seem unstable, most of all where that element is among its competing phases.", "r²SCAN can give a metal moments that are too large, or that the real one lacks, and can choose the wrong order."], "caution": "Some of these results are doubtful; see the notes after them.", "structure": {"cell": {"a": 2.535, "b": 3.495, "c": 12.736}, "sites": [["Fe", "2q", 0, 0, 0.0967], ["Fe", "2q", 0, 0, 0.2957], ["Ni", "1f", 0.5, 0.5, 0], ["Ni", "2t", 0.5, 0.5, 0.1976], ["Ni", "2t", 0.5, 0.5, 0.3973], ["Zn", "1c", 0, 0, 0.5]], "relaxed_in": "r²SCAN", "starting_structure": "a calculated one from the Alexandria database"}, "values": {"anisotropy_constant_MJ_per_m3": 0.014, "anisotropy_energy_meV_per_magnetic_atom": 0.0011, "easy_axis": "b", "hard_axis": "a", "direction_is_clear_of_the_k_point_error": false, "spin_magnetisation_T": 1.49, "orbital_moments_μB": {"spins along b": {"Fe1": 0.052, "Fe2": 0.054, "Ni1": 0.041, "Ni2": 0.043, "Ni3": 0.033}, "spins along c": {"Fe1": 0.049, "Fe2": 0.052, "Ni1": 0.044, "Ni2": 0.043, "Ni3": 0.031}}}, "ground_state": {"method": "r²SCAN", "program": "dft", "energy_above_hull_meV_per_atom": 20, "magnetic_order": "ferromagnetic", "kind_of_order_is_decided_in_this_method": false}, "notes_on_the_results": {"notes": ["Spin–orbit coupling is added to the collinear state by second variation. In r²SCAN the spin moments within atomic spheres are Fe1 2.93, Fe2 3.01, Ni1 0.79, Ni2 0.77, Ni3 0.54, Zn −0.04 μB. The magnetic atoms are taken to be those of Fe1, Fe2, Ni1, Ni2 and Ni3.", "The easiest direction comes out as b. Spins along c cost 0.0011 meV per magnetic atom more, and along a, the hardest, 0.0020. The barrier between the first two is K = 0.0142 MJ/m³, to within about 0.0172 from the k-points and how they are summed. K is too near its error, so which direction is easier isn't settled.", "In meV per magnetic atom, the energy along c less that along b is made of +0.0010 from spin–orbit coupling in second variation with smearing, +0.0001 from removing the smearing and +0.0000 from the dipolar fields between the atoms (without a sample's shape). Half the change in each element's spin–orbit energy is Fe +0.0236, Ni −0.0221, Zn −0.0014. That splits what two elements cause together equally between them, and would add up to the first part if second order were exact.", "Orbital moments are means over a site's atoms, projected on orthogonalised (Löwdin) atomic orbitals, in second variation, and positive where parallel to the atom's spin.", "The anisotropy field 2|K|/M would be 0.0239 T and the hardness 0.09, but no field, magnetic hardness or energy product is given as a value, since K's sign isn't settled.", "The elements' parts nearly cancel, so second variation may be far off a self-consistent result.", "The dipolar part is summed over the spin density of the run without spin–orbit coupling. It leaves out each atom's field on itself, taking an atom to be all the points that lie nearest to it. With touching spheres as the atoms, it would be +0.0002 meV per magnetic atom, in place of +0.0000.", "In its projected form, r²SCAN sees the spin density only along the direction that is being tested, so a tilt of the spins away from that direction has no exchange field.", "The finest k-mesh has 3,960 points. The directions' energies are summed on it by tetrahedra, which have no smearing but converge more slowly with the k-mesh. The density, the spin and orbital moments and the elements' shares have a Gaussian smearing of 0.1 eV. The PAW data and the cutoff, of 561 eV, are the defaults of the DFT code.", "The remaining notes are on the crystal's structure and ground state.", "The magnetic order is undecided, since the lowest states are too close to rank with confidence."]}, "run_times": {"this_property": ["r²SCAN single point (10 atoms, 495 k-points, spin-polarised): 31 s on 8 vCPUs (Intel Xeon).", "NumPy and SciPy, dipolar sum over the spin density: 5 s on 8 vCPUs (Intel Xeon).", "r²SCAN single point with force-theorem magnetic anisotropy, continued from the converged state (10 atoms, 495 k-points, 3,960-point k-mesh for the non-self-consistent bands, spin-polarised): 4.6 min on 8 vCPUs (Intel Xeon).", "Together these used 41 vCPU-minutes."]}}